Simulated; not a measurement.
{"formula": "LiFeMoO4Cl", "space_group": "P2_1/m", "property": "magnetic ground state among collinear orders", "method": {"name": "r²SCAN+U (U = 2.5 eV on Fe and 2.7 eV on Mo)", "program": "dft", "known_error": "On oxides and halides with a U in our tests, it told rightly whether a magnet has a net moment or is an antiferromagnet in 158 of 184, missed measured ordered moments by 0.3 μB on average, and gave an order to 10 of 11 that really have none. Its competing phases and elements may have used one too. Put on one zero, their energies agreed within 0.13 meV per atom in nine of ten, but about one magnetic run in fifty ended in another state."}, "notes": ["The moments are spins alone, and a site's is that within a sphere whose radius is about 0.4 of its atom's shortest bond.", "In our tests on oxides, the gap in r²SCAN with a U missed measured ones by 0.5 eV on average, and was about as often too wide as too narrow."], "caution": "Some of these results are doubtful; see the notes after them.", "values": {"magnetic_order": "antiferromagnetic", "kind_of_order_is_decided_in_this_method": true, "net_moment_μB_per_formula_unit": 0.0, "site_moments_μB": {"Fe": [3.39, -3.39]}, "list_of_orders": [{"order": "the ground state's order (spins opposed in all of the Fe–Fe pairs at 5.06 Å, all at 5.22 Å, all at 5.31 Å and none at 7.09 Å)", "energy_meV_per_magnetic_atom": -21}, {"order": "spins opposed in all of the Fe–Fe pairs at 5.06 Å, half at 5.22 Å, half at 5.31 Å and none at 7.09 Å", "energy_meV_per_magnetic_atom": -21}, {"order": "spins opposed in all of the Fe–Fe pairs at 5.06 Å, half at 5.22 Å, half at 5.31 Å and all at 7.09 Å", "energy_meV_per_magnetic_atom": -20}, {"order": "spins opposed in all of the Fe–Fe pairs at 5.06 Å, all at 5.22 Å, none at 5.31 Å and all at 7.09 Å", "energy_meV_per_magnetic_atom": -19.3}, {"order": "parallel spins", "energy_meV_per_magnetic_atom": 0}]}, "structure": {"cell": {"a": 5.061, "b": 6.879, "c": 7.094, "beta": 91.85}, "sites": [["Li", "2a", 0, 0, 0], ["Fe", "2e", 0.3193, 0.25, 0.2505], ["Mo", "2e", 0.5002, 0.25, 0.7632], ["O", "2e", 0.2467, 0.25, 0.9316], ["O", "2e", 0.3526, 0.25, 0.5389], ["O", "4f", 0.2975, 0.5396, 0.2058], ["Cl", "2e", 0.8119, 0.25, 0.2261]], "relaxed_in": "r²SCAN+U (U = 2.5 eV on Fe and 2.7 eV on Mo)", "starting_structure": "a measured one from the Crystallography Open Database"}, "ground_state": {"method": "r²SCAN+U", "program": "dft", "energy_above_hull_meV_per_atom": 0}, "notes_on_the_results": {"notes": ["By their coarse meshes of k-points, the list's energies can be several meV off.", "Spins are opposed in all of the Fe–Fe pairs at 5.06 Å and in all at 5.22 Å. The spins form (100) layers 1.8 to 3.2 Å apart, two up and two down. The pairs that Cl bridges at over 140° are Fe–Cl–Fe at 5.06 Å (172°), all opposed.", "This is the lowest state found from 13 collinear starts. The list's distances and energies, per Fe, are from rougher runs with fewer k-points, on the structure relaxed from parallel spins. With the full k-points, and relaxed only where that promised a gain, this state lies 21 meV per Fe below parallel spins. Relaxing this order promised next to no gain, so its structure is the one to which the parallel start relaxed. The list leaves out further states, from −19.3 up.", "The electrons with a U may settle in several states, and this is the lowest that a search found in this cell."]}}